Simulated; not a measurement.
{"formula": "Mg2Mo3O8", "space_group": "P6_3mc", "property": "lattice thermal conductivity", "of": {"temperature_K": 600}, "method": {"name": "the phonons' Boltzmann equation with three-phonon, four-phonon and isotope scattering, and wave-like tunnelling between branches, on forces from r²SCAN+U", "program": "The DFT code, phono3py 4.13 and FourPhonon 1.3, with our own scripts for the force constants", "known_error": "In our test of r²SCAN near 300 K on 44 crystals that are bonded in three dimensions, it lay typically 13% above single crystals' measured values and 50% above polycrystals', and one in ten was off by a factor of 2."}, "notes": ["The conductivity is a mean over directions, for the perfect lattice as it is at 0 K, whether or not that survives to this temperature.", "The force constants were fitted to the forces in 54 randomly displaced supercells, with Born charges found by perturbation theory with r²SCAN+U.", "The strongest bonds set the cubic forces' share, which says little of a loosely held atom.", "The carriers' medians are weighted by the heat that each mode carries, and that of the free path needn't be the product of the other two. These medians follow whichever modes still carry the heat, so more scattering can raise them.", "Branches are counted from the lowest at each wavevector.", "The phonons' mesh has 245 wavevectors, and a listed mode's share of the heat is that of all its equivalent wavevectors together. The modes nearest Γ also stand for the longer waves that the mesh misses, so their shares, and those of the lowest frequencies, depend on the mesh.", "Tunnelling between branches is in the conductivity, and is left out of the shares of the heat and of the medians. Tunnelling isn't calculated again for any figure in grains, with one isotope or without four-phonon scattering.", "The grains' walls are taken to scatter every phonon.", "Wavevectors q are in the reciprocal axes of the conventional cell.", "The remaining notes are on the crystal's structure and ground state.", "In our tests on oxides, the gap in r²SCAN with a U missed measured ones by 0.5 eV on average, and was about as often too wide as too narrow.", "A U works against bonds between atoms of Mo or W, and favours moments in their place: in our tests with r²SCAN, it removed the pairs of MoO₂'s measured structure, and took the real La₂Mo₂O₇ from 9 to 67 meV per atom above the hull. This crystal has such bonds, so its energy above the hull is probably too high."], "values": {"conductivity_W_per_m_K": 8.6, "conductivity_by_axis_W_per_m_K": {"a": 10, "b": 10, "c": 5.4}, "isotopically_pure_conductivity_W_per_m_K": 8.9, "conductivity_in_100_nm_grains_W_per_m_K": 5.9, "lattice_thermal_diffusivity_mm2_per_s": 2.5, "isochoric_heat_capacity_MJ_per_m3_K": 3.44, "heat_carriers": {"median_free_path_nm": 31, "median_speed_km_per_s": 4.1, "median_lifetime_ps": 7.9, "percent_of_heat_capacity_that_carries_half_the_heat": 0.8}, "frequency_below_which_heat_is_carried_cm-1": {"50%": 84, "90%": 159}, "percent_of_heat_by_frequency_cm-1": {"0 to 50": 22, "50 to 100": 39, "100 to 150": 25, "150 to 200": 8, "200 to 250": 1, "250 to 300": 1, "over 300": 4}, "percent_of_heat_by_branch": {"1": 20, "2": 26, "3": 23, "4": 7, "5": 10, "6": 4, "7 to 78": 10}, "modes_that_carry_the_most_heat": [{"branch": 3, "at": "q = (1/7, 0, 0)", "equivalent_wavevectors": 6, "frequency_cm-1": 77, "speed_km_per_s": 7.8, "lifetime_ps": 18, "percent_of_heat": 9.4}, {"branch": 3, "at": "q = (1/7, 0, 1/5)", "equivalent_wavevectors": 12, "frequency_cm-1": 85, "speed_km_per_s": 7.2, "lifetime_ps": 8.4, "percent_of_heat": 6.2}, {"branch": 2, "at": "q = (1/7, 0, 0)", "equivalent_wavevectors": 6, "frequency_cm-1": 42, "speed_km_per_s": 4.3, "lifetime_ps": 35, "percent_of_heat": 5.7}, {"branch": 1, "at": "q = (1/7, 0, 1/5)", "equivalent_wavevectors": 12, "frequency_cm-1": 47, "speed_km_per_s": 4.1, "lifetime_ps": 22, "percent_of_heat": 5.2}, {"branch": 2, "at": "q = (1/7, 0, 1/5)", "equivalent_wavevectors": 12, "frequency_cm-1": 48, "speed_km_per_s": 4.1, "lifetime_ps": 19, "percent_of_heat": 4.3}, {"branch": 3, "at": "q = (0, 0, 1/5)", "equivalent_wavevectors": 2, "frequency_cm-1": 45, "speed_km_per_s": 6.6, "lifetime_ps": 36, "percent_of_heat": 3.2}, {"branch": 2, "at": "q = (1/7, 0, 2/5)", "equivalent_wavevectors": 12, "frequency_cm-1": 68, "speed_km_per_s": 4.0, "lifetime_ps": 16, "percent_of_heat": 2.8}, {"branch": 2, "at": "q = (1/7, 1/7, 1/5)", "equivalent_wavevectors": 12, "frequency_cm-1": 78, "speed_km_per_s": 4.5, "lifetime_ps": 9.7, "percent_of_heat": 2.2}], "heat_capacity_weighted_anharmonic_linewidth_percent_of_frequency": 2.0, "cubic_forces_at_classical_thermal_displacements_percent_of_harmonic": 17, "four_phonon_percent_of_heat_carrying_phonons_scattering": 4, "tunnelling_percent_of_conductivity": 6}, "structure": {"cell": {"a": 5.764, "c": 9.91}, "sites": [["Mg", "2b", "1/3", "2/3", 0], ["Mg", "2b", "1/3", "2/3", 0.4347], ["Mo", "6c", 0.1456, 0.8544, 0.6964], ["O", "2a", 0, 0, 0.0532], ["O", "2b", "1/3", "2/3", 0.8021], ["O", "6c", 0.1677, 0.8323, 0.3128], ["O", "6c", 0.4873, 0.5127, 0.5801]], "relaxed_in": "r²SCAN+U (U = 2.7 eV on Mo)", "starting_structure": "a measured one from the Crystallography Open Database"}, "ground_state": {"method": "r²SCAN+U", "program": "dft", "energy_above_hull_meV_per_atom": 68, "magnetic_order": "none"}, "notes_on_the_results": {"notes": ["The conductivity would be 4% higher without four-phonon scattering, and unchanged in the relaxation-time approximation.", "Our own correction for the longest sound waves, which phono3py's mesh samples poorly, gives 15% of the conductivity.", "A separate calculation of its harmonic spectrum, by frozen waves, found no imaginary mode at its own wavevectors."]}, "run_times": {"this_property": ["Drawing of randomly displaced supercells: 2 s on 4 vCPUs (AMD EPYC).", "r²SCAN+U single point, 28 runs: from 25 s (78 atoms, 6 k-points) to 3.8 min (130 atoms, 4 k-points) on 4 vCPUs, summing to 36 min.", "r²SCAN+U single point, 13 runs: from 3 s (104 atoms, 2×2×2 k-mesh) to 4 s (130 atoms, 6 k-points) on one H100 GPU, summing to 44 s.", "r²SCAN+U single point, 17 runs: from 12 s (78 atoms, 6 k-points) to 46 s (130 atoms, 4 k-points) on 16 vCPUs, summing to 7.8 min.", "r²SCAN+U DFPT permittivity and Born charges with their ground state (26 atoms, 75 k-points, 144-point k-mesh for the field's response in a reduced basis): 73 s on one H100 GPU.", "phono3py and FourPhonon, phonon Boltzmann transport with three-phonon scattering and randomly sampled four-phonon processes, after a fit of force constants to given forces (26 atoms, 245 three-phonon q-points): 5.6 min on 16 vCPUs (AMD EPYC).", "Together these used 6.0 vCPU-hours and 2.0 min of an H100."]}}